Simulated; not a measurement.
{"formula": "ScNiCu2", "space_group": "I-4m2", "property": "Bader charges", "method": {"name": "r²SCAN, with Bader's analysis of the density", "program": "our DFT code", "known_error": "In our tests on over 100 crystals, our DFT code's and VASP's mean charges of an element differed by 0.01 e in the median, and by about 0.3 e at most, in perchlorates, where our DFT code's match a calculation with all the electrons."}, "notes": ["A Bader charge is not an oxidation state: in a salt it's usually smaller, and in an alloy it also counts how the atoms share the space.", "Our own script averages the atoms' charges, and gives any maximum of the density on a bond between two like atoms of a non-metal or metalloid to those atoms.", "Electrons between the atoms, as in an electride, count as an atom's unless the density has a maximum there."], "caution": "The crystal's structure or ground state is in some doubt; see the notes after the results.", "structure": {"cell": {"a": 3.737, "c": 7.596}, "sites": [["Sc", "2a", 0, 0, 0], ["Ni", "2c", 0, 0.5, 0.25], ["Cu", "2b", 0, 0, 0.5], ["Cu", "2d", 0, 0.5, 0.75]], "relaxed_in": "r²SCAN", "starting_structure": "a calculated one from the Alexandria database"}, "values": {"mean_charges_e": {"Sc": 1.52, "Ni": -0.58, "Cu": -0.47}, "mean_basin_volumes_Å3": {"Sc": 9.8, "Ni": 14.7, "Cu": 14.3}}, "ground_state": {"method": "r²SCAN", "program": "our DFT code", "energy_above_hull_meV_per_atom": 88, "magnetic_order": "none"}, "notes_on_the_results": {"notes": ["The remaining notes are on the crystal's structure and ground state.", "Another structure of this formula, one from Alexandria in space group I4/mmm, lies 30 meV per atom below the crystal."]}, "run_times": {"this_property": ["Our DFT code, r²SCAN single point with Bader charges (4 atoms, 3,888 k-points): 49 s on 4 vCPUs (Intel Xeon)."]}}